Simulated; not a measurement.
{"formula": "Cu2(PO4)F", "space_group": "C2/c", "property": "pair of antisites", "of": {"defect": "F and O on each other's sites", "charge": 0}, "method": {"name": "r²SCAN supercell, relaxed in a fixed cell", "program": "dft", "known_error": "It wasn't checked against measurement; in our tests larger cells changed it by up to 0.52 eV, and may change it by more where the two atoms aren't neighbours or leave their sites."}, "notes": ["Two nearby atoms of unlike elements, from among F and O, were exchanged in an antiferromagnetic supercell of 128 atoms that repeats every 11.7 Å, and all atoms were relaxed in the fixed cell.", "Only the neutral defect was calculated, though in a crystal with a gap a charged one may cost less.", "An element's sites are numbered in the order in which the structure lists them.", "The remaining notes are on the crystal's structure and ground state.", "r²SCAN can choose the wrong magnetic order, or give one to a crystal that really has none."], "caution": "The crystal's structure or ground state is in some doubt; see the notes after the results.", "structure": {"cell": {"a": 12.71, "b": 6.179, "c": 10.051, "beta": 119.2}, "sites": [["Cu", "8f", 0.0618, 0.2422, 0.0026], ["Cu", "8f", 0.1524, 0.3832, 0.3489], ["P", "8f", 0.1717, 0.1082, 0.8013], ["O", "8f", 0.0769, 0.0738, 0.6349], ["O", "8f", 0.137, 0.3046, 0.8679], ["O", "8f", 0.1824, 0.0853, 0.402], ["O", "8f", 0.2041, 0.3466, 0.1889], ["F", "8f", 0.0256, 0.3794, 0.4042]], "relaxed_in": "r²SCAN", "starting_structure": "a measured one from the Crystallography Open Database"}, "values": {"energy_to_exchange_two_nearby_atoms_eV": 1.44}, "ground_state": {"method": "r²SCAN", "program": "dft", "energy_above_hull_meV_per_atom": 0, "magnetic_order": "antiferromagnetic"}, "notes_on_the_results": {"notes": ["The cheapest pair is F–O3 (3.45 Å), whose exchange takes 1.44 eV.", "The mean distance to the atoms that were nearest to each site goes from 1.95 to 1.92 Å with O on F's site (2 Cu) and from 1.53 to 1.57 Å with F on O3's site (1 P). The distances that shorten by 0.4 Å or more, to under 3.6 Å, are 1 Cu–O from 2.45 to 1.92 Å, 1 Cu–O from 2.49 to 2.03 Å, 1 Cu–Cu from 3.38 to 2.97 Å, 1 Cu–Cu from 3.98 to 3.05 Å, 1 Cu–Cu from 3.54 to 3.09 Å and 1 Cu–O from 3.77 to 3.30 Å.", "The crystal's gap in r²SCAN is 1.16 eV, and the swap leaves 1.0 electrons in it, about 0.3 eV above the valence band. Further filled levels lie up to about 0.2 eV above the valence band.", "A learned potential (PET-OMat) gave DFT its first guesses, and found no other low minimum by pushing the atoms around this pair, leaving aside any in which it goes back. Also relaxed: F–O3 (3.43 Å), 0.01 eV higher; F–O2 (3.17 Å), 0.16 eV higher; another F–O2 (3.17 Å), 0.19 eV higher; F–O1 (2.81 Å), 0.22 eV higher; F–O1 (3.04 Å), 0.23 eV higher; F–O1 (4.57 Å), 0.23 eV higher; another F–O1 (2.81 Å), 0.23 eV higher; F–O1 (3.03 Å), 0.24 eV higher; F–O4 (2.60 Å), 0.27 eV higher; F–O3 (2.70 Å), 0.28 eV higher; another F–O1 (4.57 Å), 0.28 eV higher; another F–O4 (2.60 Å), 0.29 eV higher; and 9 more. The relaxation kept any symmetry that the pair has, which may be all that stops its atoms from going back.", "The remaining notes are on the crystal's structure and ground state.", "Without a U, the gap in r²SCAN of a compound with moments on an open d shell can be several times too narrow."]}, "run_times": {"this_property": ["The learned potential PET-OMat, relaxations of a supercell with an antisite pair (128 atoms, 22 defect positions): 9.1 min on 16 vCPUs (AMD EPYC).", "r²SCAN relaxation in a fixed cell, 23 runs (128 atoms, 8 k-points, spin-polarised): from 2.4 min (5 steps) to 7.6 min (12 steps) on 16 vCPUs (AMD EPYC), summing to 93 min.", "r²SCAN single point, 4 runs (spin-polarised): from 34 s (64 atoms, 16 k-points) to 3.5 min (128 atoms, 18 k-points) on 16 vCPUs (AMD EPYC), summing to 8.1 min.", "Together these used 29 vCPU-hours.", "Its runs, timed or not, include those on the perfect crystal."]}}